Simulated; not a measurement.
{"formula": "MgPdAg", "space_group": "Cm", "property": "optical response and colour of a metal", "method": {"name": "r²SCAN", "program": "dft", "known_error": "In our tests on 21 metals, its reflectance near 633 nm missed the measured one by 4 percentage points in the median, but by 19 to 28 in copper, TiN and AuAl₂, and in an earlier test by 38 in VN."}, "notes": ["The spectrum is that of independent particles, without local fields or spin–orbit coupling. The free electrons' damping isn't calculated, but taken as 0.1 eV. The transitions between bands are smeared by 0.1 eV, and their lifetimes, which would smooth peaks and dips, are left out.", "A reflectance is a flat surface's at normal incidence, and the colour is that of its mirror reflection in daylight. They and ε are means over polarisations. The film is free-standing and has that mean ε, and the sunlight is AM1.5G. The sphere is far smaller than the wavelength, and a value for a range is a mean over photon energy.", "r²SCAN puts the filled d bands of Ag too high, so any transitions from them begin too low, in a true metal by some tenths of an eV.", "The lowest plasmon is taken as the first energy at which ε₁ rises through zero with an ε₂ under 2, or under 5 if that zero is sharp."], "structure": {"cell": {"a": 8.65, "b": 4.118, "c": 5.643, "beta": 103.48}, "sites": [["Mg", "2a", 0, 0, 0], ["Mg", "2a", 0.3163, 0, 0.6504], ["Pd", "2a", 0.329, 0, 0.1426], ["Pd", "2a", 0.6564, 0, 0.8189], ["Ag", "2a", 0.6596, 0, 0.3176], ["Ag", "2a", 0.9878, 0, 0.492]], "relaxed_in": "r²SCAN", "starting_structure": "a calculated one from the Open Quantum Materials Database"}, "values": {"unscreened_plasma_energy_of_free_electrons_eV": 6.52, "least_unscreened_plasma_energy_over_polarisations_eV": 5.12, "polarisation_of_plasmon_and_onset": "in the direction in which the crystal conducts best", "lowest_plasmon_eV": null, "interband_onset_eV": null, "reflectance_percent": {"450 nm": 53, "550 nm": 61, "633 nm": 68, "650 nm": 70}, "permittivity_at_633_nm": {"ε1": -9.2, "ε2": 9.8}, "interband_ε2": {"0.5 eV": 52, "0.75 eV": 39, "1 eV": 29, "1.25 eV": 17, "1.5 eV": 12, "2 eV": 9.3, "3 eV": 7.1, "5 eV": 3.9}, "plasmonic_quality_−ε1/ε2_at_633_nm": 0.94, "colour_CIELAB": {"L*": 83, "a*": 1, "b*": 7, "C*": 8}, "sunlight_absorbed_by_an_opaque_piece_percent": 28, "daylight_through_a_10_nm_film_percent": 38, "width_of_hyperbolic_range_eV": 0.0, "absorption_of_a_small_sphere_in_water_um2_per_um3": {"400 to 700 nm": 28, "700 to 1350 nm": 3.6}, "mean_interband_ε2_from_800_to_2500_nm": 28}, "ground_state": {"method": "r²SCAN", "program": "dft", "energy_above_hull_meV_per_atom": 60, "magnetic_order": "none"}, "notes_on_the_results": {"notes": ["The free electrons' plasma energy is 6.52 eV (7.8 at 11° from a, 6.3 along b and 5.1 at 25° from c). The plasmon is given for light polarised in the direction in which the crystal conducts best. That polarisation's ε₁ first rises through zero at 7.80 eV, but with an ε₂ of 2.2 that is too damped to count as a plasmon. With such a loss a zero counts only if its width is under a fifth of its energy, and this one's width is more than that energy. That polarisation has no plasmon up to 24 eV.", "For light polarised in the direction in which the crystal conducts best, the ε₂ of the transitions between bands is already over 1 at 0.3 eV, the lowest energy that is looked at, so no onset is given.", "At 633 nm, by axis, ε is −11 + 5.6i at 37° from a, −8.5 + 12i at 51° from c and −8.1 + 12i along b. Depending on the polarisation, the reflectance runs from 62 to 79%, a contrast of 16 points by the unrounded values.", "The absorption of a small sphere of it in water has no strong, clear peak between 0.5 and 5 eV, but rises to 111 μm² per μm³ by 5 eV. The sphere's plasmon needs ε₁ near −3.5 and a small ε₂.", "From 7.42 eV to 7.84 eV, ε₁ is negative for one polarisation and positive for another. But to count as hyperbolic it has to be larger in size than ε₂ in both, and no such range is 0.05 eV wide. Within that stretch it comes nearest at 7.55 eV, where ε is −0.06 + 2.2i at 11° from a and 0.06 + 2.2i at 25° from c."]}, "run_times": {"this_property": ["r²SCAN single point with independent-particle optics (6 atoms, 648 k-points, 324-point k-mesh for the optics, 88 bands, k·p interpolation between the k-points): 93 s on 4 vCPUs (AMD EPYC)."]}}